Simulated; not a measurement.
{"formula": "CePtGe2", "space_group": "Immm", "property": "magnetic ground state among collinear orders", "method": {"name": "r²SCAN", "program": "dft", "known_error": "On compounds of Ce, Yb and the actinides in our tests, it told rightly whether a magnet has a net moment or is an antiferromagnet in 29 of 41, and gave moments to 30 of 43 that have no magnetic order. Its competing phases and elements may have used any of our builds. Put on one zero, their energies agreed within 0.13 meV per atom in nine of ten, but about one magnetic run in fifty ended in another state."}, "notes": ["The moments are spins alone, and a site's is that within a sphere whose radius is about 0.4 of its atom's shortest bond.", "A label such as Ce1 counts that element's sites, in the structure's order.", "The values with spin–orbit coupling rest on a further run, with no atom moved and the spins started along c. All the others leave it out. A small change in Ce's spin doesn't show that the coupling matters little.", "r²SCAN leaves the 4f electron of trivalent Ce at the Fermi level, which can make an insulator a metal. A partly filled 4f shell has several states in r²SCAN, and a calculation can end in one that is up to 0.1 eV per atom above the lowest.", "r²SCAN can give a metal moments that are too large, or that the real one lacks, and can choose the wrong order.", "The moment on Ce is the spin alone, without the orbital moment, which opposes the spin and is usually larger."], "caution": "Some of these results are doubtful; see the notes after them.", "structure": {"cell": {"a": 4.454, "b": 8.802, "c": 16.583}, "sites": [["Ce", "4g", 0, 0.2445, 0], ["Ce", "4i", 0, 0, 0.2037], ["Pt", "8l", 0, 0.2468, 0.3503], ["Ge", "4i", 0, 0, 0.4265], ["Ge", "4j", 0.5, 0, 0.0742], ["Ge", "8l", 0, 0.3491, 0.198]], "relaxed_in": "r²SCAN", "starting_structure": "a calculated one from the Materials Project"}, "values": {"magnetic_order": "antiferromagnetic", "kind_of_order_is_decided_in_this_method": false, "net_moment_μB_per_formula_unit": 0.0, "site_moments_μB": {"Ce1": [1.02, -1.02], "Ce2": [0.82, -0.82]}, "with_spin_orbit": {"sizes_of_spin_moments_μB": {"Ce": {"from": 0.8, "to": 0.98}}}, "without_it_on_the_same_k_points": {"sizes_of_spin_moments_μB": {"Ce": {"from": 0.83, "to": 1.0}}}, "list_of_orders_from_another_structure_or_filling": [{"order": "the ground state's order (spins opposed in half of the Ce1–Ce2 pairs at 4.00 Å, all of the Ce1–Ce1 pairs at 4.45 Å, none at 4.54 Å and half of the Ce2–Ce2 pairs at 5.15 Å)", "energy_meV_per_magnetic_atom": -47}, {"order": "spins opposed in half of the Ce1–Ce2 pairs at 4.00 Å, all of the Ce1–Ce1 pairs at 4.45 Å, all at 4.54 Å and half of the Ce2–Ce2 pairs at 5.15 Å", "energy_meV_per_magnetic_atom": -46}, {"order": "spins opposed in none of the Ce1–Ce2 pairs at 4.00 Å, all of the Ce1–Ce1 pairs at 4.45 Å, all at 4.54 Å and half of the Ce2–Ce2 pairs at 5.15 Å", "energy_meV_per_magnetic_atom": -36}, {"order": "spins opposed in all of the Ce1–Ce2 pairs at 4.00 Å, all of the Ce1–Ce1 pairs at 4.45 Å, all at 4.54 Å and half of the Ce2–Ce2 pairs at 5.15 Å", "energy_meV_per_magnetic_atom": -35}, {"order": "parallel spins", "energy_meV_per_magnetic_atom": 0}]}, "ground_state": {"method": "r²SCAN", "program": "dft", "energy_above_hull_meV_per_atom": 0}, "notes_on_the_results": {"notes": ["By their coarse meshes of k-points, the list's energies can be several meV off.", "The magnetic order is undecided, since the lowest states are too close to rank with confidence. One of them has a net moment of 1.0 μB per formula unit, and the values are for another. Spins are opposed in half of the Ce1–Ce2 pairs at 4.01 Å and in all of the Ce1–Ce1 pairs at 4.30 Å.", "This is the lowest state found from 18 collinear starts. The list's distances and energies, per Ce, are from rougher runs with fewer k-points, on the structure to which parallel spins first relaxed. With the two compared states relaxed and with the full k-points, this state lies 2.7 meV per Ce below parallel spins. The list leaves out further states, from −31 up.", "Parallel spins gain 30 meV per Ce by a distortion that changes the crystal's symmetry, to which an opposed order led, and the comparison allows for that. Much of that gain may come from another filling of the f orbitals, and not from the atoms' moves.", "The list is from before parallel spins gained 30 meV per Ce, so its differences hold much of that gain, and aren't couplings of the spins."]}}